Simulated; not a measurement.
{"formula": "BaIn2O4", "space_group": "P2_1/c", "property": "the gap and the moments in HISS, a hybrid with two range separations", "method": {"name": "a middle-range hybrid, starting from the crystal as relaxed in r²SCAN", "program": "dft", "run_in": "HISS", "in_general": "HISS has exact exchange only at middle range (Lucero et al., 2012). Spin–orbit coupling and zero-point motion are left out. Allowing for those, in our tests it usually beat HSE06 in main-group semiconductors above 1.5 eV (tetrahedral ones mostly within 0.3), copper and silver halides, and wide-gap ionic crystals, though there it stays too narrow. Narrower gaps were too wide, and transition-metal oxides' by up to 3 eV. The DFT code gives the levels and the moments, and our own scripts find the band edges among them.", "caveats": ["The authors of HISS fitted its three parameters partly to the band gaps of a small set of solids, and this crystal may have been among them."]}, "notes": ["The DFT code calculated the crystal as relaxed in r²SCAN, with no atom moved, in HISS, which has exact exchange only at middle range, on PBE: at most 36%, where two electrons are 0.8 Å apart, and none where they meet or are far apart."], "structure": {"cell": {"a": 10.424, "b": 5.847, "c": 14.478, "beta": 110.06}, "sites": [["Ba", "4e", 0.0799, 0.2438, 0.4384], ["Ba", "4e", 0.2461, 0.7436, 0.3092], ["In", "4e", 0.0821, 0.2433, 0.1864], ["In", "4e", 0.2729, 0.7496, 0.5701], ["In", "4e", 0.3784, 0.2457, 0.6929], ["In", "4e", 0.4445, 0.2462, 0.4462], ["O", "4e", 0.0089, 0.0175, 0.2677], ["O", "4e", 0.0914, 0.6948, 0.4463], ["O", "4e", 0.1881, 0.0419, 0.6149], ["O", "4e", 0.2155, 0.5069, 0.6543], ["O", "4e", 0.2833, 0.2025, 0.8168], ["O", "4e", 0.367, 0.5755, 0.9803], ["O", "4e", 0.419, 0.0523, 0.065], ["O", "4e", 0.4614, 0.5958, 0.1917]], "relaxed_in": "r²SCAN", "starting_structure": "a calculated one from the Materials Project"}, "values": {"band_gap_by_HISS_in_eV": 3.55, "excess_of_the_least_direct_gap_over_the_band_gap_by_HISS_in_eV": 0}, "notes_on_the_results": {"notes": ["Band gap (HISS): 3.55 eV, direct, at Γ. r²SCAN's own gap is 1.86 eV, and direct."]}, "run_times": {"this_calculation": ["HISS single point with band energies (56 atoms, 12 k-points, bands at 7 k-points): 11 min on 32 vCPUs (AMD EPYC)."]}}